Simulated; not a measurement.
{"formula": "Ag6Te2Se", "space_group": "C2/c", "property": "relaxed structure and formation energy", "method": {"name": "r²SCAN+rVV10", "program": "dft", "known_error": "On layered crystals in our tests, it missed measured formation enthalpies by 0.08 eV per atom and volumes by 1.9% on average. Its competing phases and elements may have used any of our builds. Put on one zero, their energies agreed within 0.13 meV per atom in nine of ten, but about one magnetic run in fifty ended in another state."}, "notes": ["The values with spin–orbit coupling rest on a further run, with no atom moved. All the others leave it out.", "The hull is built from a list of measured and predicted phases of these elements, in the same method. Most of those were relaxed by a learned potential and then loosely by DFT, which in a few left the potential's cell as it was.", "In our tests the cohesive energies of 22 transition metals missed by 0.4 eV per atom on average, and a compound carries its elements' errors in proportion.", "A label such as Ag1 counts that element's sites, in the structure's order.", "The formation energy is relative to fcc Ag, trigonal Te and trigonal Se.", "Its band edges weren't searched for again with spin–orbit coupling, so its gap with that may be too wide. Its two gaps alone don't show whether spin–orbit coupling has inverted the bands.", "r²SCAN+rVV10 puts Cu's and Ag's filled d levels too high, so such a compound's gap is typically 0.6 to 1.1 eV too narrow, and can close."], "caution": "Some of these results are doubtful; see the notes after them.", "values": {"formation_energy_eV_per_atom": -0.029, "energy_above_hull_meV_per_atom": 67, "cohesive_energy_eV_per_atom": 3.0, "band_gap_eV": 0.0, "states_at_fermi_level_per_eV_per_atom": 0.016, "unenhanced_sommerfeld_coefficient_mJ_per_K2_per_mol_of_atoms": 0.04, "density_g_per_cm3": 8.07, "volume_Å3_per_atom": 22.45, "magnetic_order": "none", "formation_energy_with_spin_orbit_eV_per_atom": -0.026, "band_gap_with_spin_orbit_eV": 0.08, "dimensions_of_bonding": 2, "is_polar": false, "nearest_neighbours_Å": {"Ag–Se": 2.61, "Ag–Te": 2.77, "Ag–Ag": 2.79}, "neighbours": {"Ag1": "5 Ag at 2.81 to 3.06 Å and 3 Te (1 at 2.88, 1 at 2.89 and 1 at 2.90 Å)", "Ag2": "1 Se at 2.80 Å, 7 Ag at 2.81 to 3.27 Å and 2 Te at 2.88 and 2.91 Å", "Ag3": "3 Se (1 at 2.61, 1 at 3.11 and 1 at 3.31 Å), 1 Te at 2.77 Å and 5 Ag at 2.79 to 3.27 Å", "Te": "6 Ag at 2.77 to 2.91 Å", "Se": "8 Ag at 2.61 to 3.31 Å"}, "lowest_mixture_of_other_formulas": [{"formula": "Ag2Te", "space_group": "P2_1/c", "share_of_atoms": 0.667, "formation_energy_eV_per_atom": -0.081, "structure_is_from": "the Materials Project"}, {"formula": "Ag2Se", "space_group": "P2_12_12_1", "share_of_atoms": 0.333, "formation_energy_eV_per_atom": -0.125, "structure_is_from": "the Materials Project"}], "energy_above_that_mixture_meV_per_atom": 67}, "structure": {"cell": {"a": 11.947, "b": 13.811, "c": 4.949, "beta": 98.22}, "sites": [["Ag", "8f", 0.0685, 0.175, 0.5359], ["Ag", "8f", 0.1978, 0.2968, 0.2454], ["Ag", "8f", 0.1156, 0.3771, 0.7314], ["Te", "8f", 0.1576, 0.0975, 1.0682], ["Se", "4e", 0, 0.4056, 0.25]], "relaxed_in": "r²SCAN+rVV10", "before_relaxation": {"source": "a calculated one from the Alexandria database", "space_group": "C2/c", "cell": {"a": 11.341, "b": 14.797, "c": 5.455, "beta": 101.98}, "sites": [["Ag", "8f", 0.0861, 0.1543, 0.489], ["Ag", "8f", 0.1406, 0.2801, 0.1066], ["Ag", "8f", 0.1613, 0.3472, 0.6186], ["Te", "8f", 0.1588, 0.0944, 0.9987], ["Se", "4e", 0, 0.4031, 0.25]]}}, "notes_on_the_results": {"notes": ["DFT reaches this structure both by itself and after a learned potential has taken the relaxation's first steps. No distortion of lower symmetry was looked for, except any that an order of spins or orbitals brings, so the crystal may be unstable against one.", "The states at the Fermi level are averaged over about 0.1 eV. The mesh of k-points doesn't resolve so few, so they and the Sommerfeld coefficient are only rough.", "The crystal's relaxation moved far from the starting structure.", "Through its 3 Te, Ag1 shares edges with 2 Ag, and corners with 11 Ag (Ag–Te–Ag 58 to 149°). Through its 2 Te and 1 Se, Ag2 shares edges with 2 Ag, and corners with 13 Ag (Ag–Te/Se–Ag 58 to 147°). Through its 1 Te and 3 Se, Ag3 shares a face with 1 Ag, edges with 5 Ag, and corners with 13 Ag (Ag–Se/Te–Ag 66 to 165°).", "The strongest bonds, judged by their lengths, form layers, and the shortest contact between those is Ag–Se at 3.31 Å.", "Another structure of this formula, one from Alexandria in space group C2/m, lies 24 meV per atom below the crystal. That structure has a formation energy of −0.054 eV per atom and 23.0 Å³ per atom, and is listed with 9 atoms in its primitive cell. On its own mesh of k-points, that structure's gap is 0.1 eV in r²SCAN+rVV10 (a full calculation, which looks between those k-points, may find it up to 1 eV narrower, or closed).", "No lower state came from starting with parallel spins.", "It has no gap, as the valence and conduction bands overlap, by at least 0.04 eV."]}, "run_times": {"relaxation_and_ground_state": ["The learned potential PET-MAD, first guess at the structure, which DFT may not use (18 atoms): 10 s on 4 vCPUs (AMD EPYC).", "r²SCAN+rVV10 single point, 7 runs (18 atoms): from 11 s (24 k-points, spin-polarised) to 33 s (90 k-points, spin-polarised, light settings) on 16 vCPUs (Intel Xeon), summing to 2.3 min.", "r²SCAN+rVV10 relaxation, 6 runs (18 atoms): from 10 s (24 k-points, 3 steps) to 1.8 min (54 k-points, 17 steps) on 16 vCPUs (Intel Xeon), summing to 4.2 min.", "r²SCAN+rVV10 single point with band energies, 3 runs (18 atoms, 135 k-points): from 24 s (bands at 33 k-points) to 63 s (bands at 175 k-points) on 16 vCPUs (Intel Xeon), summing to 2.0 min.", "r²SCAN+rVV10 single point with density of states (18 atoms, 54 k-points, 432-point k-mesh for the density of states): 26 s on 16 vCPUs (AMD EPYC).", "r²SCAN+rVV10+SOC single point with density of states (18 atoms, 54 k-points, 432-point k-mesh for the density of states): 19 min on 16 vCPUs (Intel Xeon).", "r²SCAN+rVV10+SOC single point with band energies (18 atoms, 54 k-points, bands at 10 k-points): 52 s on 16 vCPUs (Intel Xeon).", "Together these used 7.7 vCPU-hours."]}}